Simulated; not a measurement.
{"formula": "Ra2ScCmO6", "space_group": "Fm-3m", "property": "relaxed structure and formation energy", "method": {"name": "r²SCAN", "program": "dft", "known_error": "On compounds of Pa to Cm in our tests, with or without rVV10, it missed over 50 measured formation enthalpies by 0.07 to 0.08 eV per atom and 147 volumes by 2.2% on average."}, "notes": ["DFT took every step of the relaxation. No distortion of lower symmetry was looked for, except any that an order of spins or orbitals brings, so the crystal may be unstable against one.", "The values with spin–orbit coupling rest on a further run, with no atom moved and the spins started along c. All the others leave it out. With Pa to Cm we haven't tested the coupling's effect on the formation energy against measurement, and it can differ much between functionals and between programs.", "The hull is built from a list of measured and predicted phases of these elements, in the same method. Most of those were relaxed by a learned potential and then loosely by DFT, which in a few left the potential's cell as it was.", "In our tests the cohesive energies of 22 transition metals missed by 0.4 eV per atom on average, and a compound carries its elements' errors in proportion.", "In our tests the cohesive energies of Th to Cm missed by up to 1 eV per atom.", "The density takes Cm's mass number as 247.", "The states at the Fermi level are averaged over about 0.1 eV.", "Our list of phases has no other structure of this formula, so none was compared.", "Nearly all the compounds of Cm and Ra from which the hull is built are copies of like elements' compounds, so a missing competing phase is likelier than usual.", "A partly filled 5f shell has several states in r²SCAN, and a calculation can end in one that is up to 0.1 eV per atom above the lowest, with another gap and another ranking of the magnetic orders.", "The moments on curium are the spins alone, without the orbital moment, which opposes the spin and is usually as large or larger. The real moments on curium, and their order, may be quite different, or they may vanish.", "Radium and curium have no stable isotopes, so this crystal is radioactive.", "r²SCAN can choose the wrong magnetic order in a metal."], "values": {"formation_energy_eV_per_atom": -3.027, "energy_above_hull_meV_per_atom": 9, "cohesive_energy_eV_per_atom": 5.81, "band_gap_eV": 0.0, "states_at_fermi_level_per_eV_per_atom": 0.26, "unenhanced_sommerfeld_coefficient_mJ_per_K2_per_mol_of_atoms": 0.61, "density_g_per_cm3": 8.86, "volume_Å3_per_atom": 15.74, "magnetic_order": "ferromagnetic", "kind_of_order_is_decided_in_this_method": true, "net_moment_μB_per_formula_unit": 5.0, "formation_energy_with_spin_orbit_eV_per_atom": -3.069, "band_gap_with_spin_orbit_eV": 0.0, "states_at_fermi_level_with_spin_orbit_per_eV_per_atom": 0.28, "dimensions_of_bonding": 3, "is_polar": false, "nearest_neighbours_Å": {"Sc–O": 2.12, "Cm–O": 2.16, "Ra–O": 3.03}, "neighbours": {"Ra": "12 O at 3.03 Å [RaO₁₂ cuboctahedron]", "Sc": "6 O at 2.12 Å [ScO₆ octahedron]", "Cm": "6 O at 2.16 Å [CmO₆ octahedron]", "O": "1 Sc at 2.12 Å, 1 Cm at 2.16 Å and 4 Ra at 3.03 Å"}, "shortest_distances_of_other_pairs_Å": {"Ra–Sc": 3.71, "Ra–Cm": 3.71}, "lowest_mixture_of_other_formulas": [{"formula": "RaCmO3", "space_group": "Imma", "share_of_atoms": 0.5, "formation_energy_eV_per_atom": -3.003, "structure_is_by_analogy": true}, {"formula": "Ra3Sc4O9", "space_group": "R-3m", "share_of_atoms": 0.267, "formation_energy_eV_per_atom": -3.443, "structure_is_by_analogy": true}, {"formula": "RaO2", "space_group": "I4/mmm", "share_of_atoms": 0.15, "formation_energy_eV_per_atom": -1.966, "structure_is_by_analogy": true}, {"formula": "Sc2O3", "space_group": "Ia-3", "share_of_atoms": 0.083, "formation_energy_eV_per_atom": -3.857, "structure_is_from": "the Materials Project"}], "energy_above_that_mixture_meV_per_atom": 9}, "structure": {"cell": {"a": 8.571}, "sites": [["Ra", "8c", 0.25, 0.25, 0.25], ["Sc", "4a", 0, 0, 0], ["Cm", "4b", 0.5, 0.5, 0.5], ["O", "24e", 0.2476, 0, 0]], "relaxed_in": "r²SCAN", "before_relaxation": {"source": "a guess, made by putting other elements into another crystal's structure, with its cell estimated from like compounds, by learned potentials and a fit to DFT's volumes", "space_group": "Fm-3m", "cell": {"a": 8.583}, "sites": [["Ra", "8c", 0.25, 0.25, 0.25], ["Sc", "4a", 0, 0, 0], ["Cm", "4b", 0.5, 0.5, 0.5], ["O", "24e", 0.2441, 0, 0]]}}, "notes_on_the_results": {"notes": ["Through its 12 O, Ra shares faces with 6 Ra, 4 Sc and 4 Cm, and corners with 12 Ra. Through its 6 O, Sc shares faces with 8 Ra, and corners with 6 Cm. Through its 6 O, Cm shares faces with 8 Ra, and corners with 6 Sc.", "The formation energy is relative to bcc Ra, hcp Sc (ferromagnetic in r²SCAN, unlike the real metal; the moments lower that metal by about 40 meV per Sc atom), antiferromagnetic distorted double hcp Cm and O₂ molecules.", "The relaxed crystal is itself among the listed phases, one built by analogy with a form of Ba₂ScUO₆.", "A distortion to a lower symmetry strains the crystal by up to 1.0% and shifts atoms by up to 0.05 Å, which is averaged out in the structure that is given. Before that averaging, Cm has 6 O (2 at 2.10 and 4 at 2.20 Å).", "It has no gap, as the valence and conduction bands overlap, by at least 0.69 eV. r²SCAN puts the filled 5f levels of curium too high and the empty ones too low, which can close a gap, and then makes its magnetic order unreliable. Such salts are usually insulators, so the real crystal may well have a gap.", "With spin–orbit coupling it has no gap, as the valence and conduction bands, of both spins together, overlap by at least 0.65 eV. Without it there is none, as they overlap by at least 0.69 eV. The two overlaps come from different k-points, so a change in them needn't all be the coupling's."]}, "run_times": {"relaxation_and_ground_state": ["r²SCAN single point, 12 runs (spin-polarised): from 21 s (10 atoms, 5×5×5 k-mesh, light settings) to 74 s (20 atoms, 108 k-points, light settings) on 4 vCPUs (Intel Xeon), summing to 7.7 min.", "r²SCAN single point, 11 runs (spin-polarised): from 9 s (20 atoms, 108 k-points, light settings) to 2.3 min (40 atoms, 64 k-points, light settings) on 16 vCPUs, summing to 7.5 min.", "r²SCAN relaxation, 4 runs (spin-polarised): from 22 s (10 atoms, 6×6×6 k-mesh, 5 steps) to 2.4 min (20 atoms, 108 k-points, 9 steps) on 16 vCPUs (Intel Xeon), summing to 5.2 min.", "r²SCAN single point with band energies, 4 runs (10 atoms, 8×8×8 k-mesh, spin-polarised): from 23 s (bands at 11 k-points) to 73 s (bands at 424 k-points) on 16 vCPUs (Intel Xeon), summing to 3.2 min.", "r²SCAN single point with density of states (10 atoms, 5×5×5 k-mesh, 10×10×10 k-mesh for the density of states, spin-polarised): 19 s on 16 vCPUs (Intel Xeon).", "r²SCAN+SOC single point with density of states (10 atoms, 5×5×5 k-mesh, 10×10×10 k-mesh for the density of states): 2.5 min on 16 vCPUs (Intel Xeon).", "r²SCAN+SOC single point with band energies (10 atoms, 5×5×5 k-mesh, bands at 17 k-points): 91 s on 16 vCPUs (Intel Xeon).", "Together these used 5.9 vCPU-hours."]}}